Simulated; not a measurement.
{"formula": "Ca8RhIn2", "space_group": "C2/m", "property": "orbital make-up of the electronic states", "method": {"name": "r²SCAN, with Löwdin's projections of the states", "program": "our DFT code", "known_error": "In our tests on 61 crystals, our DFT code and VASP agreed within 0.05 eV on a centre and 1 point on a share nine times in ten, but another choice of orbitals often changes a share by 10 to 60% of itself, and typically moves a centre by 0.1 eV, or by 0.3 for an early metal's d and 0.7 for a metal's p."}, "notes": ["Our DFT code projects the states on free atoms' orbitals, made orthogonal by Löwdin's method, and our own script averages over energy, so counts and shares are approximate.", "A shell's centre is the mean energy of the middle 80% of its filled states, over all its element's atoms, and its marks are the means around their 10% and 90% points. Its count includes its share of the bonds, so a formally empty shell has one too.", "Energies are from the Fermi level, and states are counted down to −12 eV, or −17 for In 5s and In 5p. A shell may have gaps between its marks, so its centre is a mean and needn't be a level. Weight in a distant band can pull a mark far out, and the centre too.", "Densities of states are of both spins, and are converged to about 5%, except beside narrow peaks and in dips. Those at the Fermi level are averaged over about 0.1 eV, so beside a steep edge they take in its tail.", "The rest of the states lies in shells that aren't named, such as most elements' outer s, or in no orbital, as between the atoms. Most metals' empty p shells aren't projected on, so their neighbours' counts and shares take in part of that weight.", "The empty d shell of Ca is projected on for the shares, and not for the counts.", "The d shell of Ca is wide enough to take in part of the neighbours' states, so its weight at the Fermi level can be too high.", "These states are calculated without spin–orbit coupling, which would split In 5p."], "values": {"filled_shells": {"Rh 4d": {"electrons_per_atom": 9.1, "centre_eV": -1.8, "lower_mark_eV": -2.1, "upper_mark_eV": -1.5}, "In 5s": {"electrons_per_atom": 1.7, "centre_eV": -5.2, "lower_mark_eV": -5.9, "upper_mark_eV": -2.5}, "In 5p": {"electrons_per_atom": 3.8, "centre_eV": -1.12, "lower_mark_eV": -2.4, "upper_mark_eV": -0.3}}, "states_at_the_fermi_level_per_eV_per_atom": 0.82, "mean_states_per_eV_per_atom_in_ranges_from_the_fermi_level": {"−1.5 to 0 eV": 0.64, "−0.3 to 0 eV": 0.72, "0 to 0.3 eV": 0.77, "0 to 1.5 eV": 0.72}, "shares_at_the_fermi_level_percent": {"Ca 3d": 56, "In 5p": 18, "Rh 4d": 2, "the rest": 23}, "states_at_the_fermi_level_per_eV_per_atom_of_its_element": {"Ca 3d": 0.64, "Rh 4d": 0.18, "In 5s": 0.02, "In 5p": 0.81}}, "structure": {"cell": {"a": 18.497, "b": 5.479, "c": 7.226, "beta": 109.99}, "sites": [["Ca", "4i", 0.0953, 0, 0.4111], ["Ca", "4i", 0.1486, 0, 0.9453], ["Ca", "4i", 0.2937, 0, 0.717], ["Ca", "4i", 0.4804, 0, 0.209], ["Rh", "2a", 0, 0, 0], ["In", "4i", 0.3214, 0, 0.3001]], "relaxed_in": "r²SCAN", "starting_structure": "a calculated one from the Alexandria database"}, "ground_state": {"method": "r²SCAN", "program": "our DFT code", "energy_above_hull_meV_per_atom": 42, "magnetic_order": "none"}, "notes_on_the_results": {"notes": ["Within 1.5 eV of the Fermi level the density of states, per eV and atom and averaged over about 0.1 eV, is highest (1.16) at +1.40 eV. Within 1.5 eV of the Fermi level it is lowest (0.33) at +0.40 eV."]}, "run_times": {"this_property": ["Our DFT code, r²SCAN single point with density of states, 2 runs (11 atoms, 294 k-points, 1,690-point k-mesh for the density of states): 69 to 99 s each on 16 vCPUs (AMD EPYC).", "Of these, the runs added for the analysis of the shells (methods run: r²SCAN) used 18 vCPU-minutes.", "Of these, the runs added for the analysis of the Fermi level (methods run: r²SCAN) used 26 vCPU-minutes.", "A calculation may also rest on runs that weren't added for it."]}}